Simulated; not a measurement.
{"formula": "Li2Ba2SbAs", "space_group": "P-6m2", "property": "point defect", "of": {"defect": "La on Ba's site"}, "method": {"name": "HSE06 supercell at one k-point, with the atoms held where r²SCAN+rVV10 left them after a search in PBEsol, and corrected for its size", "program": "VASP 6.6.1, with our DFT code for the band gap and the permittivities, and pydefect 0.10.1 for the correction"}, "notes": ["Charges from +1 to −1 were calculated, in a supercell of 48 atoms whose images lie 9.5 Å apart. There, at one mean-value k-point, away from Γ, VASP relaxed ten defect structures with PBEsol, and then, with r²SCAN+rVV10, the best at each charge that the defect held. A relaxation stops, often at its first step in the second functional, once it is predicted to gain under 4 meV more in the first or 8 meV in the second, and that gain is counted. One that runs out of steps may have up to 50 meV left. The size correction (after Kumagai and Oba) uses a static permittivity of 17 to 29 by axis.", "Where La has a partly filled d or f shell, its levels are less sure, since its structures and spins come from semilocal functionals, and a hybrid too can misplace such a shell.", "Only the nearest neighbours are listed, so longer bonds may be left out.", "The remaining notes are on the crystal's structure and ground state.", "Without spin–orbit coupling, a narrow gap in r²SCAN+rVV10 of a compound of Sb, Te, Hg or Tl can be too wide as well as too narrow.", "With spin–orbit coupling a gap in r²SCAN+rVV10 is usually too narrow, so it needn't be nearer the real one than the gap without."], "caution": "Some of these results are doubtful; see the notes after them.", "values": {"host_band_gap_eV": 1.34, "stable_charges": null, "transition_levels": [{"charges": "+1/0", "above_valence_band_eV": null, "below_conduction_band_eV": null}]}, "structure": {"cell": {"a": 4.76, "c": 8.955}, "sites": [["Li", "1a", 0, 0, 0], ["Li", "1d", "1/3", "2/3", 0.5], ["Ba", "2i", "2/3", "1/3", 0.2402], ["Sb", "1b", 0, 0, 0.5], ["As", "1c", "1/3", "2/3", 0]], "relaxed_in": "r²SCAN+rVV10", "starting_structure": "a calculated one from the Open Quantum Materials Database"}, "ground_state": {"method": "r²SCAN+rVV10", "program": "our DFT code", "energy_above_hull_meV_per_atom": 14, "magnetic_order": "none"}, "notes_on_the_results": {"notes": ["VASP then ran HSE06 on four of the defect's structures and on the perfect cell, with the atoms held. Those are the states that were stable in r²SCAN or might become so, with any other spin that lay lowest in PBEsol but that neither of the two could hold, and the hybrid hasn't tested any other charge. The valence-band top is the perfect cell's highest level, moved by r²SCAN's step from its k-point to the true top, and the gap of 1.3 eV is HSE06's by our DFT code. These values leave out spin–orbit coupling, which narrows the ground state's gap by 0.16 eV.", "The study in r²SCAN has these doubts. At a charge of 0 the electron settles on La, whose empty 4f levels r²SCAN puts too low, so that charge's energy and levels aren't settled. The hybrid ran only on its structures, so a level beside a charge of 0 isn't settled here either.", "As the Fermi level rises through the gap, the defect's charge seems to go from +1 to 0. (+1/0) isn't settled, and came out 1.33 eV above the valence-band top and 0.02 eV below the conduction-band bottom. No negative state was found to be stable in the gap (but no starting structure put a second electron into the first one's distortion).", "Counting from the valence-band top, the study from r²SCAN+rVV10's energies, in the same gap, has (+1/0) at 1.27 eV. That study's energy at a charge of 0 isn't plain r²SCAN's, whose self-interaction tends to spread a carrier. The trapped electron's energy is taken from its orbital, as calculated in the same structure without that carrier. Not all of that study's levels are settled.", "At a charge of +1, it has 3 As at 3.28 Å, 6 Li at 3.42 to 3.57 Å, 3 Sb at 3.46 to 3.49 Å and 2 Ba at 4.28 to 4.66 Å, where Ba had 6 Li at 3.49 to 3.60 Å, 3 As at 3.49 Å, 3 Sb at 3.60 Å and 2 Ba at 4.30 to 4.65 Å. At a charge of 0, with one unpaired electron and 44% of the atoms' spin on one La, it has 3 As at 3.26 to 3.37 Å, 6 Li at 3.39 to 3.55 Å, 3 Sb at 3.48 Å and 2 Ba at 4.24 to 4.58 Å, where Ba had 6 Li at 3.49 to 3.60 Å, 3 As at 3.49 Å, 3 Sb at 3.60 Å and 2 Ba at 4.30 to 4.65 Å."], "on_the_method": {"known_error": "Twenty donors' levels were 0.13 eV from measured ones on average, but the eight deeper than 0.1 eV were 0.3 off and the worst 1.2."}}, "run_times": {"this_property": ["Our DFT code, r²SCAN single point, 2 runs (6 atoms): 8 s (75 k-points) and 16 s (320 k-points) on 4 vCPUs (Intel Xeon).", "Our DFT code, r²SCAN single point with band energies, 3 runs (6 atoms): from 9 s (75 k-points, bands at 18 k-points) to 17 s (75 k-points, bands at 56 k-points) on 4 vCPUs (Intel Xeon), summing to 39 s.", "Our DFT code, HSE06 single point with band energies (6 atoms, 108 k-points, bands at 1 k-point): 53 s on 16 vCPUs (Intel Xeon).", "Our DFT code, r²SCAN DFPT Γ-point phonons, permittivity and Born charges with their ground state (6 atoms, 196 k-points, further k-points of its own for the field's response): 49 s on 16 vCPUs (Intel Xeon).", "pydefect, finite-size charge corrections, 18 runs: 2 to 3 s each on 4 vCPUs, summing to 41 s.", "Its runs, timed or not, include those on the perfect crystal, and the semilocal search for the defect's structures."]}}